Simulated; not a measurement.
{"formula": "C2H6MnO6", "space_group": "P2_1/c", "property": "relaxed structure and formation energy", "method": {"name": "r²SCAN+U+rVV10 (U = 1.7 eV on Mn)", "program": "dft", "known_error": "On molecular and organic crystals with hydrogen in our tests, none with a Hubbard U, it put 14 formation energies 0.1 eV per atom below their measured enthalpies, and made volumes 5% too small, on average. Its competing phases and elements may have used one too. Put on one zero, their energies agreed within 0.13 meV per atom in nine of ten, but about one magnetic run in fifty ended in another state."}, "notes": ["The hull is built from a list of measured and predicted phases of these elements, in the same method. Most of those were relaxed by a learned potential and then loosely by DFT, which in a few left the potential's cell as it was.", "The energies of the metals with a U, and of O₂, F₂ and Cl₂, each have a shift that is fitted to measured formation enthalpies.", "The formation energy leaves out zero-point energy, which matters with so much hydrogen.", "An organic compound can lie far above the hull and still keep, since its bonds change only over high barriers.", "The groups are judged by their atoms' distances, and leave out bonds to metals.", "A label such as Mn1 counts that element's sites, in the structure's order.", "The formation energy is relative to Mn's fitted energy, H₂ molecules, graphite and O₂'s fitted energy.", "Our list of phases has no other structure of this formula, so none was compared.", "In our tests on oxides of divalent Mn or Ni, the gap in r²SCAN with a U was mostly too narrow, by up to 1.8 eV.", "r²SCAN+U+rVV10 can choose the wrong magnetic order, or give one to a crystal that really has none."], "structure": {"cell": {"a": 8.724, "b": 7.045, "c": 9.565, "beta": 98}, "sites": [["Mn", "2a", 0, 0, 0], ["Mn", "2d", 0.5, 0, 0.5], ["H", "4e", 0.0441, 0.1516, 0.2777], ["H", "4e", 0.1658, 0.0424, 0.624], ["H", "4e", 0.2086, 0.1027, 0.2347], ["H", "4e", 0.262, 0.6282, 0.4496], ["H", "4e", 0.2988, 0.088, 0.9815], ["H", "4e", 0.4031, 0.7572, 0.7494], ["C", "4e", 0.1658, 0.5974, 0.0726], ["C", "4e", 0.481, 0.1902, 0.2083], ["O", "4e", 0.0566, 0.7092, 0.0867], ["O", "4e", 0.0999, 0.1253, 0.1971], ["O", "4e", 0.2262, 0.002, 0.9249], ["O", "4e", 0.2759, 0.6361, 0.0041], ["O", "4e", 0.4111, 0.088, 0.2866], ["O", "4e", 0.4261, 0.2624, 0.5845]], "relaxed_in": "r²SCAN+U+rVV10 (U = 1.7 eV on Mn)", "before_relaxation": {"source": "a measured one from the Crystallography Open Database", "space_group": "P2_1/c", "cell": {"a": 8.808, "b": 7.214, "c": 9.62, "beta": 97.69}, "sites": [["Mn", "2a", 0, 0, 0], ["Mn", "2d", 0.5, 0, 0.5], ["H", "4e", 0.0343, 0.1546, 0.2775], ["H", "4e", 0.1692, 0.0261, 0.6141], ["H", "4e", 0.2022, 0.1071, 0.2357], ["H", "4e", 0.2686, 0.6137, 0.4406], ["H", "4e", 0.2994, 0.0996, 0.9888], ["H", "4e", 0.4242, 0.7279, 0.7341], ["C", "4e", 0.1713, 0.6107, 0.0678], ["C", "4e", 0.4672, 0.213, 0.2207], ["O", "4e", 0.0613, 0.7169, 0.0806], ["O", "4e", 0.0916, 0.1155, 0.2006], ["O", "4e", 0.2281, 0.0144, 0.9318], ["O", "4e", 0.2845, 0.6512, 0.006], ["O", "4e", 0.4033, 0.1013, 0.2939], ["O", "4e", 0.4159, 0.2416, 0.597]]}}, "values": {"formation_energy_eV_per_atom": -1.176, "energy_above_hull_meV_per_atom": 89, "band_gap_eV": 3.8, "gap_is_direct": false, "least_direct_gap_eV": 3.81, "density_g_per_cm3": 2.07, "volume_Å3_per_atom": 9.7, "magnetic_order": "antiferromagnetic", "kind_of_order_is_decided_in_this_method": true, "net_moment_μB_per_formula_unit": 0.0, "covalent_groups_of_non_metals_per_formula_unit": {"H2O": 2, "CHO2": 2}, "dimensions_of_bonding": 3, "is_polar": false, "nearest_neighbours_Å": {"H–O": 0.98, "H–C": 1.1, "C–O": 1.26, "Mn–O": 2.15}, "neighbours": {"Mn1": "6 O (2 at 2.15, 2 at 2.19 and 2 at 2.24 Å) [MnO₆ octahedron]", "Mn2": "6 O (2 at 2.15, 2 at 2.17 and 2 at 2.18 Å) [MnO₆ octahedron, angles 86 to 94°]", "H1, H4 and H5": "1 O at 0.98 to 0.99 Å, facing 1 O at 1.71 to 1.74 Å (O–H···O 165 to 179°)", "H2 and H6": "1 C at 1.10 Å", "H3": "1 O at 0.98 Å, facing 1 O at 1.77 Å (O–H···O 172°)", "C1 and C2": "1 H at 1.10 Å and 2 O at 1.26 Å (O–C–O 124°)", "O1, O4, O5 and O6": "1 C at 1.26 Å and 1 Mn at 2.15 to 2.24 Å (C–O–Mn 119 to 132°)", "O2 and O3": "2 H at 0.98 to 0.99 Å (106 to 108° apart) and 1 Mn at 2.15 to 2.19 Å"}, "lowest_mixture_of_other_formulas": [{"formula": "H2O", "space_group": "R-3", "share_of_atoms": 0.6, "formation_energy_eV_per_atom": -1.085, "structure_is_from": "the Materials Project"}, {"formula": "MnCO3", "space_group": "R-3c", "share_of_atoms": 0.333, "formation_energy_eV_per_atom": -1.842, "structure_is_from": "the Materials Project"}, {"formula": "C", "share_of_atoms": 0.067}], "energy_above_that_mixture_meV_per_atom": 89}, "measured": ["Measured at an unlisted temperature: a = 8.808 Å, b = 7.214 Å, c = 9.620 Å and β = 97.69° (Poulsen et al., Chemistry - A European Journal 13, 9775, 2007; COD 1528801). The relaxed volume is 3.9% smaller. In the measured cell, the relaxed fractional coordinates put every atom but H within 0.25 Å of its measured place, and every H within 0.33 Å. A measured place of H is often rough, above all where it was found with X-rays, which hardly see H and put it too near the atom that it is bonded to.", "Measured: volume 10.10 Å³/atom (diffraction)."], "notes_on_the_results": {"notes": ["DFT reaches this structure both by itself and after a learned potential has taken the relaxation's first steps. No distortion of lower symmetry was looked for, except any that an order of spins or orbitals brings, so the crystal may be unstable against one.", "Occupations of the d shells' natural orbitals, out of 1 for each spin, with U = 1.7 eV on Mn: Mn1, majority 1.00 × 3, 0.99 × 2 and minority 0.09, 0.08, 0.02 × 2, 0.01; Mn2, majority 1.00 × 3, 0.99 × 2 and minority 0.09, 0.08, 0.02 × 3.", "The band gap is indirect, from the zone-boundary point k = (0, 0, 0.5) to the zone-boundary point k = (0, 0.5, 0). The least direct gap lies at the zone-boundary point k = (0, 0.5, 0). Here k is in the reciprocal axes of the conventional cell."]}, "run_times": {"relaxation_and_ground_state": ["The learned potential PET-OMat, first guess at the structure, which DFT may not use (60 atoms): 17 s on 4 vCPUs (AMD EPYC).", "r²SCAN+U+rVV10 single point, 24 runs (spin-polarised): from 12 s (60 atoms, 18 k-points) to 46 s (60 atoms, 72 k-points) on 16 vCPUs (AMD EPYC), summing to 8.8 min.", "r²SCAN+U+rVV10 relaxation, 2 runs (60 atoms, spin-polarised): 31 s (12 k-points, 8 steps) and 51 s (18 k-points, 9 steps) on 16 vCPUs (AMD EPYC).", "r²SCAN+U+rVV10 single point with band energies, 2 runs (60 atoms, 72 k-points, spin-polarised): 70 s (bands at 53 k-points) and 87 s (bands at 95 k-points) on 16 vCPUs (AMD EPYC).", "Together these used 3.4 vCPU-hours."]}}